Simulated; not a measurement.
{"formula": "PbTiO4", "space_group": "I4_1md", "property": "Raman spectrum", "method": {"name": "harmonic modes at Γ, from force constants, Born charges and Raman tensors by perturbation theory in r²SCAN, with Placzek's formula for a powder's areas at 532 nm and 300 K, off resonance", "program": "The DFT code, with our own scripts for the modes, their symmetries and their areas", "known_error": "In our tests on 40 insulators, half of 110 measured Raman lines were met within 1.4%, and nine in ten within 7%; the line of largest area was the one that is measured strongest in 8 of 10 crystals (whose spectra we took from memory), and no efficiency was set against a measured one."}, "notes": ["Strongest means of largest area. Widths aren't calculated, and a narrow line may stand taller.", "A mode whose frequency is imaginary or zero has no Raman strength.", "Only a few kinds of bond are examined in naming a mode's motion, so it may also stretch others.", "Polar modes are given at their transverse frequencies, with only the Raman area that is scattered within about 15 cm⁻¹ of those. Their longitudinal and oblique waves scatter at other frequencies, and are left out of the lines, the total and the shares.", "A negative frequency is an imaginary one.", "The vibrations are calculated without spin–orbit coupling, which can shift them with such heavy atoms.", "Stability away from Γ wasn't calculated.", "The remaining notes are on the crystal's structure and ground state.", "The gap in r²SCAN is typically 20 to 30% too narrow, by our tests."], "caution": "Some of these results are doubtful; see the notes after them.", "values": {"lines_allowed_by_symmetry": 22, "strongest_line_cm-1": 380, "strongest_line_percent_of_area": 33, "strongest_line_efficiency_1e-9_per_cm_per_sr": 1300, "total_efficiency_1e-9_per_cm_per_sr": 4000, "lines": [{"frequency_cm-1": -16, "symmetry": "E", "area_percent_of_strongest": null, "kinetic_energy_and_motion": "Ti 67%, O 18%; stretches Ti–O"}, {"frequency_cm-1": 83, "symmetry": "E", "area_percent_of_strongest": 11, "kinetic_energy_and_motion": "Pb 48%, O 38%"}, {"frequency_cm-1": 102, "symmetry": "B1", "area_percent_of_strongest": 2, "kinetic_energy_and_motion": "Pb 84%"}, {"frequency_cm-1": 116, "symmetry": "B2", "area_percent_of_strongest": "<1", "kinetic_energy_and_motion": "O 100%"}, {"frequency_cm-1": 183, "symmetry": "E", "area_percent_of_strongest": "<1", "kinetic_energy_and_motion": "Pb 53%, O 32%, Ti 15%"}, {"frequency_cm-1": 198, "symmetry": "E", "area_percent_of_strongest": 7, "kinetic_energy_and_motion": "O 94%"}, {"frequency_cm-1": 239, "symmetry": "B2", "area_percent_of_strongest": 4, "kinetic_energy_and_motion": "O 100%"}, {"frequency_cm-1": 276, "symmetry": "A1", "area_percent_of_strongest": "<1", "kinetic_energy_and_motion": "O 70%, Pb 27%"}, {"frequency_cm-1": 304, "symmetry": "E", "area_percent_of_strongest": "<1", "kinetic_energy_and_motion": "Ti 66%, O 27%"}, {"frequency_cm-1": 343, "symmetry": "B1", "area_percent_of_strongest": "<1", "kinetic_energy_and_motion": "Ti 87%"}, {"frequency_cm-1": 346, "symmetry": "A1", "area_percent_of_strongest": "<1", "kinetic_energy_and_motion": "Ti 80%; stretches Ti–O"}, {"frequency_cm-1": 380, "symmetry": "E", "area_percent_of_strongest": 100, "kinetic_energy_and_motion": "O 100%"}, {"frequency_cm-1": 405, "symmetry": "B1", "area_percent_of_strongest": 8, "kinetic_energy_and_motion": "O 100%; stretches Ti–O"}, {"frequency_cm-1": 426, "symmetry": "E", "area_percent_of_strongest": 1, "kinetic_energy_and_motion": "O 77%, Ti 21%; stretches Ti–O"}, {"frequency_cm-1": 442, "symmetry": "A1", "area_percent_of_strongest": 11, "kinetic_energy_and_motion": "O 99%"}, {"frequency_cm-1": 450, "symmetry": "B1", "area_percent_of_strongest": "<1", "kinetic_energy_and_motion": "O 96%"}, {"frequency_cm-1": 460, "symmetry": "E", "area_percent_of_strongest": 3, "kinetic_energy_and_motion": "O 99%"}, {"frequency_cm-1": 524, "symmetry": "A1", "area_percent_of_strongest": 66, "kinetic_energy_and_motion": "O 99%; stretches Ti–O"}, {"frequency_cm-1": 550, "symmetry": "E", "area_percent_of_strongest": 9, "kinetic_energy_and_motion": "O 96%"}, {"frequency_cm-1": 637, "symmetry": "B1", "area_percent_of_strongest": 25, "kinetic_energy_and_motion": "O 99%"}, {"frequency_cm-1": 651, "symmetry": "A1", "area_percent_of_strongest": 47, "kinetic_energy_and_motion": "O 99%; stretches Ti–O"}, {"frequency_cm-1": 726, "symmetry": "B1", "area_percent_of_strongest": 11, "kinetic_energy_and_motion": "O 100%; stretches Ti–O"}], "optical_modes_by_where_symmetry_allows_them": {"Raman": "6B1 + 2B2", "Raman and infrared": "5A1 + 9E", "neither Raman nor infrared": "2A2"}, "mean_electronic_permittivity": 6.63}, "structure": {"cell": {"a": 6.745, "c": 6.41}, "sites": [["Pb", "4a", 0, 0, 0], ["Ti", "4a", 0, 0, 0.4947], ["O", "8b", 0, 0.3021, 0.5214], ["O", "8b", 0, 0.3105, 0.9758]], "relaxed_in": "r²SCAN", "starting_structure": "a calculated one from the Alexandria database"}, "ground_state": {"method": "r²SCAN", "program": "dft", "energy_above_hull_meV_per_atom": 75, "magnetic_order": "none"}, "notes_on_the_results": {"notes": ["The line at 524 cm⁻¹ is 66% as strong as the strongest, so the calculation's error could make them change places.", "For the three strongest lines, the sites with at least 15% of the kinetic energy are: O2 (53%) and O1 (46%) in the E line at 380 cm⁻¹; O1 (76%) and O2 (22%) in the A1 line at 524 cm⁻¹; O2 (75%) and O1 (24%) in the A1 line at 651 cm⁻¹. An element's sites are numbered in the structure's order.", "With a least direct gap of only 1.52 eV in r²SCAN, the Raman strengths are rough, and in our test a gap of 1.2 eV gave ZnO the wrong strongest line. They grow fast as a gap narrows, so any error in the gap shows in them, and a laser of 2.33 eV that is near the real gap, or above it, gives other strengths, by resonance.", "The lowest frequency is too near zero to tell whether the crystal would distort, since for such a vibration a real one under 35 cm⁻¹ can't be told from an imaginary one."]}, "run_times": {"this_property": ["r²SCAN DFPT Γ-point phonons, permittivity and Born charges with their ground state (12 atoms, 5×5×5 k-mesh, further k-points of its own for the field's response): 38 s on 16 vCPUs (AMD EPYC).", "r²SCAN DFPT Γ-point phonons with their ground state (12 atoms, 8×8×8 k-mesh): 85 s on 16 vCPUs (AMD EPYC).", "r²SCAN DFPT Raman tensors and χ⁽²⁾ with their ground state (12 atoms, 4×4×4 k-mesh, 6×6×6 k-mesh for the density and further k-points of its own for the field's response): 53 s on 16 vCPUs (AMD EPYC).", "Together these used 47 vCPU-minutes."]}}